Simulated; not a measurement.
{"formula": "Zn2SnSiAs4", "space_group": "I-4", "property": "point defect", "of": {"defect": "Sn vacancy"}, "method": {"name": "r²SCAN supercell at one k-point, searched from several starting structures in PBEsol, corrected for its size, and set against HSE06's band edges", "program": "VASP 6.6.1, with our DFT code for the band edges and the permittivity, and pydefect 0.10.1 for the correction", "known_error": "This sort of defect wasn't checked systematically, but donors' levels deeper than 0.1 eV were 0.4 eV from measured ones on average, and anion vacancies' 0.6 eV; formation energies were 0.5 eV off for Schottky and Frenkel pairs, nearly all in halides, and a like calculation of neutral oxygen vacancies was 0.8 eV off."}, "notes": ["Charges from +2 to −4 were calculated, in a supercell of 48 atoms whose images lie 10.7 Å apart. There, at one mean-value k-point, away from Γ, VASP relaxed 42 defect structures with PBEsol, and then, with r²SCAN, the best at each charge that the defect held. A relaxation stops, often at its first step in the second functional, once it is predicted to gain under 4 meV more in the first or 8 meV in the second, and that gain is counted. One that runs out of steps may have up to 50 meV left. The size correction (after Kumagai and Oba) uses a static permittivity of 14.0 to 14.2 by axis.", "At a charge of −2 or above, the vacancy's holes can bond the anions around it in many ways. So further starting structures brought those anions together, or moved one towards the empty site. The most promising new structures, if any, were also relaxed in r²SCAN, and count where it finds them clearly lower. A still lower one isn't ruled out."], "caution": "Some of these results are doubtful; see the notes after them.", "structure": {"cell": {"a": 5.733, "c": 11.356}, "sites": [["Zn", "2a", 0, 0, 0], ["Zn", "2c", 0, 0.5, 0.25], ["Sn", "2b", 0, 0, 0.5], ["Si", "2d", 0, 0.5, 0.75], ["As", "8g", 0.2297, 0.2454, 0.8672]], "relaxed_in": "r²SCAN", "starting_structure": "a calculated one from the Open Quantum Materials Database"}, "values": {"host_band_gap_eV": 1.36, "stable_charges": [2, 1, 0, -3], "further_charges_may_be_stable": true, "transition_levels": [{"charges": "+2/+1", "above_valence_band_eV": 0.31, "below_conduction_band_eV": 1.05}, {"charges": "+1/0", "above_valence_band_eV": 0.46, "below_conduction_band_eV": 0.91}, {"charges": "0/-3", "above_valence_band_eV": 1.0, "below_conduction_band_eV": 0.37}], "formation_energy_with_fermi_level_at_valence_band_top_eV": {"+2": 1.51, "+1": 1.83, "0": 2.28, "-1": 3.66, "-2": 4.48, "-3": 5.28, "-4": 6.71}, "formation_energy_with_fermi_level_in_mid_gap_eV": 2.28, "growth_for_these_energies": {"favours_the_defect": "most", "chemical_potentials_from_elements_at_0_K_eV": {"Sn": -0.37}, "in_equilibrium_with": ["the phases into which the crystal would decompose, in its place", "solid ZnSnAs₂ from the Materials Project", "solid ZnAs₂ from the Materials Project"]}, "opposite_growth": {"chemical_potentials_from_elements_at_0_K_eV": {"Sn": 0.0}, "in_equilibrium_with": ["the phases into which the crystal would decompose, in its place", "elemental Sn"], "adds_to_formation_energy_eV": 0.37}, "unpaired_electrons": {"+2": 0, "+1": 1, "0": 0, "-3": 1}, "capture_of_a_carrier": {"charge_before": -3, "captures": "hole", "zero_phonon_line_eV": 0.8, "relaxation_energy_eV": 0.12, "mean_phonon_energy_meV": 23, "huang_rhys_factor": 5.3, "classical_barrier_to_nonradiative_capture_eV": 0.94, "emission_peak_if_radiative_eV": 0.68, "emission_width_at_300_K_eV": 0.19}}, "ground_state": {"method": "r²SCAN", "program": "our DFT code", "energy_above_hull_meV_per_atom": 7, "magnetic_order": "none"}, "notes_on_the_results": {"notes": ["Aligned by the mean electrostatic potential, HSE06's valence-band top lies 0.20 eV below r²SCAN's, and its conduction-band bottom 0.19 eV above r²SCAN's, whose gap is 0.97 eV with the supercell's settings. These values leave out spin–orbit coupling, which narrows the ground state's gap by 0.10 eV. Unless it is said below, a deep level stays put while those edges move, so its depth changes by that edge's shift.", "The level (0/−3) takes more than one electron at once (negative U), and there the charge −1 lies 0.38 eV higher and −2 lies 0.20 eV higher.", "At a charge of −3, with one unpaired electron and 52% of the atoms' spin on two As, its 4 nearest As (at first 2.61 Å away) move about 0.35 Å inwards. At a charge of 0, one As atom nearby moves 2.5 Å, into the empty site, and then has 3 As at 2.50 to 2.52 Å. At a charge of +1, with one unpaired electron and 40% of the atoms' spin on one Si, one As atom nearby moves 2.4 Å, into the empty site, and then has 3 As at 2.50 Å. At a charge of +2, one As atom nearby moves 2.4 Å, into the empty site, and then has 3 As at 2.50 Å.", "These energies put the crystal 7 meV per atom above its competing phases of other formulas, which is within the functional's error, so it is taken as level with them, which narrows the chemical potentials' range or fixes them.", "At a charge of −3 the defect can capture a hole from the valence-band top, which frees 0.80 eV. The atoms then move, by 2.8 amu^½ Å in mass-weighted distance, and give 0.12 eV to phonons, so the emission peaks at 0.68 eV. By the forces that set off that motion, the phonons' mean energy is 23 meV, and so the Huang–Rhys factor is 5.3. That makes the band 0.13 eV wide at half its height in the cold, and 0.19 eV at 300 K. The two states' parabolas cross 0.94 eV up, which is the classical barrier to capture without light. Any error in HSE06's gap passes into these energies. This capture is at the level (−2/−3), 0.80 eV above the valence-band top and 0.56 eV below the conduction-band bottom. That isn't among the levels above, since the state at a charge of −2 misses being stable by 0.20 eV where it comes nearest. In that state, with two unpaired electrons and 61% of the atoms' spin on four As, its 4 nearest As (at first 2.61 Å away) move about 0.3 Å inwards. Stiff modes rule the phonons' mean energy, so the Huang–Rhys factor is a lower bound. In our tests in GaN, this method's emission peaks were 0.15 to 0.9 eV too low.", "With the Fermi level at the conduction-band bottom, Zn on Sn's site and a distant vacancy of Zn together cost 2.0 eV less, so there this vacancy may turn into such a pair. The closed shell at a charge of −4 didn't come out stable, but may be, since in r²SCAN the size correction and the valence-band top's move to HSE06's come to over two thirds of its level's height.", "The size correction reaches 3.3 eV, so the energy at a charge of −3 and −4 is less sure. The charge +1 is stable by only 0.07 eV, which is within this method's error, so it may not be stable at all. Each charge's spin was chosen at a k-point that splits degenerate levels, and in PBEsol unless another came close there, so a higher one may be the true one. At a charge of 0, +1 and +2 it has in effect become As on Sn's site beside a vacancy of As. No barrier to that change was calculated, so a plain vacancy may persist, with other levels. Only the nearest neighbours are listed, so longer bonds may be left out.", "The remaining notes are on the crystal's structure and ground state.", "At its size, the gap in r²SCAN is typically 20 to 40% too narrow, by our tests, and can be under half the real one."]}, "run_times": {"this_property": ["Our DFT code, r²SCAN single point (8 atoms, 4×4×4 k-mesh): 9 s on 4 vCPUs (AMD EPYC).", "Our DFT code, HSE06 single point with band energies (8 atoms, 75 k-points, bands at 3 k-points): 60 s on 16 vCPUs (AMD EPYC).", "Our DFT code, r²SCAN single point with band energies (8 atoms, 5×5×5 k-mesh, bands at 4 k-points): 12 s on 4 vCPUs (AMD EPYC).", "Our DFT code, r²SCAN DFPT Γ-point phonons, permittivity and Born charges with their ground state (8 atoms, 128 k-points, further k-points of its own for the field's response): 63 s on 16 vCPUs (AMD EPYC).", "pydefect, finite-size charge corrections, 40 runs: 2 to 4 s each on 4 vCPUs, summing to 92 s.", "Its runs, timed or not, include those on the perfect crystal, and any on an element, but not those behind its hull of competing phases."]}}